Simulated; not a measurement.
{"formula": "La5CoGa2", "space_group": "Pbam", "property": "Bader charges", "method": {"name": "r²SCAN, with Bader's analysis of the density", "program": "our DFT code", "known_error": "In our tests on over 100 crystals, our DFT code's and VASP's mean charges of an element differed by 0.01 e in the median, and by about 0.3 e at most, in perchlorates, where our DFT code's match a calculation with all the electrons."}, "notes": ["Sites are numbered by element in the order of the structure's list, and are given only where an element's atoms differ by 0.05 e or more.", "A Bader charge is not an oxidation state: in a salt it's usually smaller, and in an alloy it also counts how the atoms share the space.", "Our own script averages the atoms' charges, and gives any maximum of the density on a bond between two like atoms of a non-metal or metalloid to those atoms.", "Electrons between the atoms, as in an electride, count as an atom's unless the density has a maximum there.", "The remaining notes are on the crystal's structure and ground state.", "r²SCAN puts the magnetic metals Cr, Fe and Co too low in energy beside many of their compounds, so one that has been made can seem unstable, most of all where that element is among its competing phases."], "structure": {"cell": {"a": 8.171, "b": 11.788, "c": 4.807}, "sites": [["La", "2a", 0, 0, 0], ["La", "4g", 0.1322, 0.3055, 0], ["La", "4h", 0.1853, 0.5761, 0.5], ["Co", "2c", 0, 0.5, 0], ["Ga", "4h", 0.078, 0.8366, 0.5]], "relaxed_in": "r²SCAN", "starting_structure": "a calculated one from the Alexandria database"}, "values": {"mean_charges_e": {"La": 1.01, "Co": -1.72, "Ga": -1.66}, "charges_of_unlike_sites_e": {"La1": 0.92, "La2": 1.04, "La3": 1.02}, "mean_basin_volumes_Å3": {"La": 27.2, "Co": 27.1, "Ga": 34.1}}, "ground_state": {"method": "r²SCAN", "program": "our DFT code", "energy_above_hull_meV_per_atom": 25, "magnetic_order": "none"}, "run_times": {"this_property": ["Our DFT code, r²SCAN single point with Bader charges (16 atoms, 192 k-points): 30 s on 16 vCPUs (AMD EPYC)."]}}